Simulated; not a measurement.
{"series": "S on F's site in different crystals", "what_changes": "the host, in order of its band gap", "about": "These values are gathered from the members' own records, and the series may have further members that aren't given here. A pair of members is compared in the methods that have both. The methods disagree on it if two put it in opposite orders, each by more than any stated margin, and it's otherwise too close to tell if one is within that margin. Signs are counted likewise. A percentage is null where the mean size is within the margin. Agreement between methods doesn't show that they're right.", "quantities": [{"quantity": "the donor level, at which it stops being positive, in eV below the conduction-band bottom", "methods_and_checks": ["Each member is one guest atom in a supercell at one k-point, corrected for the cell's size, and usually by a larger cell in r²SCAN, which in narrow gaps has four. With VASP its structures were searched for in PBEsol and relaxed in r²SCAN, with rVV10 where that is named. The hybrids HSE06 and DD-RSH-CAM, in our DFT code, start mainly from those and from each other's, and r²SCAN's levels are set against HSE06's band edges, so the three aren't independent. Spin–orbit coupling is left out. Where an element has several sites, members may be on different ones. A value that isn't settled is left out, and the members' own records have further doubts. On 104 measured levels r²SCAN was 14% of the gap off on average, which passed our mark. It missed on 3d metals on a site and in Ge. On 105 measured levels HSE06 was 13% of the gap off on average, which passed our mark. It missed on 3d metals on a site, on interstitials and in Ge. On 98 measured levels DD-RSH-CAM was 16% of the gap off on average, which passed our mark. It missed on 3d metals on a site, on interstitials, in Ge, on single acceptors, on interstitial hydrogen and on 3d metals. The tests of the method as it's run here weren't blind: the calculation, and our rules for which values count, were refined after results on those cases had been seen, though nothing was fitted to them. In earlier blind tests against measurement, all three passed our mark on hydrogen and missed it on single donors, and r²SCAN passed it on 3d metals and missed it on single acceptors. A level in the gap is never negative, so the tally of signs says nothing here."], "members": [{"member": "YOF (R-3m)", "note": "It is (+1/−1) in each method.", "r²SCAN": 4.25, "HSE06": 4.17, "DD-RSH-CAM": 4.89}, {"member": "CaF2 (Fm-3m)", "r²SCAN": 5.79, "HSE06": 5.49, "DD-RSH-CAM": 6.76}, {"member": "MgF2 (P4_2/mnm)", "note": "It was also given starting structures that our other runs suggested, which other members may have lacked.", "r²SCAN": 6.4, "HSE06": 6.37, "DD-RSH-CAM": 7.94}, {"member": "AlF3 (R-3c)", "r²SCAN": 6.84, "HSE06": 6.65, "DD-RSH-CAM": 8.59}], "agreement": {"margin": 0.05, "all methods": {"on_each_member's_sign": {"agree": 4, "disagree": 0}, "on_each_pair's_order": {"agree": 6, "disagree": 0}}, "HSE06 against r²SCAN": {"on_each_member's_sign": {"agree": 4, "disagree": 0}, "on_each_pair's_order": {"agree": 6, "disagree": 0}, "mean_difference": -0.15, "mean_absolute_difference_as_percent_of_the_mean_size": 2.6, "mean_absolute_difference_in_changes_between_members_as_percent_of_their_mean_size": 11.0}, "DD-RSH-CAM against r²SCAN": {"on_each_member's_sign": {"agree": 4, "disagree": 0}, "on_each_pair's_order": {"agree": 6, "disagree": 0}, "mean_difference": 1.22, "mean_absolute_difference_as_percent_of_the_mean_size": 21.0, "mean_absolute_difference_in_changes_between_members_as_percent_of_their_mean_size": 46.5}}}, {"quantity": "the acceptor level, at which it turns negative, in eV above the valence-band top", "methods_and_checks": ["Each member is one guest atom in a supercell at one k-point, corrected for the cell's size, and usually by a larger cell in r²SCAN, which in narrow gaps has four. With VASP its structures were searched for in PBEsol and relaxed in r²SCAN, with rVV10 where that is named. The hybrids HSE06 and DD-RSH-CAM, in our DFT code, start mainly from those and from each other's, and r²SCAN's levels are set against HSE06's band edges, so the three aren't independent. Spin–orbit coupling is left out. Where an element has several sites, members may be on different ones. A value that isn't settled is left out, and the members' own records have further doubts. On 104 measured levels r²SCAN was 14% of the gap off on average, which passed our mark. It missed on 3d metals on a site and in Ge. On 105 measured levels HSE06 was 13% of the gap off on average, which passed our mark. It missed on 3d metals on a site, on interstitials and in Ge. On 98 measured levels DD-RSH-CAM was 16% of the gap off on average, which passed our mark. It missed on 3d metals on a site, on interstitials, in Ge, on single acceptors, on interstitial hydrogen and on 3d metals. The tests of the method as it's run here weren't blind: the calculation, and our rules for which values count, were refined after results on those cases had been seen, though nothing was fitted to them. In earlier blind tests against measurement, all three passed our mark on hydrogen and missed it on single donors, and r²SCAN passed it on 3d metals and missed it on single acceptors. A level in the gap is never negative, so the tally of signs says nothing here."], "members": [{"member": "YOF (R-3m)", "note": "It is (+1/−1) in each method.", "r²SCAN": 2.39, "HSE06": 2.47, "DD-RSH-CAM": 3.64}, {"member": "CaF2 (Fm-3m)", "r²SCAN": 4.84, "HSE06": 4.78, "DD-RSH-CAM": 7.58}, {"member": "MgF2 (P4_2/mnm)", "note": "It was also given starting structures that our other runs suggested, which other members may have lacked.", "r²SCAN": 5.71, "HSE06": 5.64, "DD-RSH-CAM": 9.09}, {"member": "AlF3 (R-3c)", "r²SCAN": 6.5, "HSE06": 6.39, "DD-RSH-CAM": 9.76}], "agreement": {"margin": 0.05, "all methods": {"on_each_member's_sign": {"agree": 4, "disagree": 0}, "on_each_pair's_order": {"agree": 6, "disagree": 0}}, "HSE06 against r²SCAN": {"on_each_member's_sign": {"agree": 4, "disagree": 0}, "on_each_pair's_order": {"agree": 6, "disagree": 0}, "mean_difference": -0.04, "mean_absolute_difference_as_percent_of_the_mean_size": 1.6, "mean_absolute_difference_in_changes_between_members_as_percent_of_their_mean_size": 4.4}, "DD-RSH-CAM against r²SCAN": {"on_each_member's_sign": {"agree": 4, "disagree": 0}, "on_each_pair's_order": {"agree": 6, "disagree": 0}, "mean_difference": 2.66, "mean_absolute_difference_as_percent_of_the_mean_size": 54.7, "mean_absolute_difference_in_changes_between_members_as_percent_of_their_mean_size": 52.3}}}, {"quantity": "formation energy from the elements at 0 K, with the Fermi level in mid-gap, in eV", "methods_and_checks": ["The guest comes from its element at 0 K, and any atom that it replaces returns to its own, so no compound limits their chemical potentials. The Fermi level is in the middle of HSE06's gap, and each method has its own lowest charge there. The elements have r²SCAN's structures and magnetic orders in each method, but for weak moments and moves worth under 0.05 eV, and any change that r²SCAN found in a larger supercell is added in each. Unless it's noted otherwise, the r²SCAN and rev-vdW-DF2 values are VASP's, shifted by our DFT code's difference from it on single points in r²SCAN. The HSE06 value comes from the same code and supercells as its levels, with no dispersion forces. The rev-vdW-DF2 value comes from single points in VASP on r²SCAN's structures and spins, at each charge within 0.5 eV of the lowest in r²SCAN. HSE06's and rev-vdW-DF2's formation energies haven't been checked against measurements."], "members": [{"member": "YOF (R-3m)", "r²SCAN": 6.45, "HSE06": 6.27, "rev-vdW-DF2": 6.16}, {"member": "CaF2 (Fm-3m)", "r²SCAN": 7.49, "HSE06": 7.5, "rev-vdW-DF2": 7.35}, {"member": "MgF2 (P4_2/mnm)", "note": "It was also given starting structures that our other runs suggested, which other members may have lacked.", "r²SCAN": 7.32, "HSE06": 7.3, "rev-vdW-DF2": 7.4}, {"member": "AlF3 (R-3c)", "r²SCAN": 7.05, "HSE06": 7.07, "rev-vdW-DF2": 6.85}], "agreement": {"margin": 0.1, "all methods": {"on_each_member's_sign": {"agree": 4, "disagree": 0}, "on_each_pair's_order": {"agree": 5, "disagree": 0, "too_close_to_tell": 1}}, "HSE06 against r²SCAN": {"on_each_member's_sign": {"agree": 4, "disagree": 0}, "on_each_pair's_order": {"agree": 6, "disagree": 0}, "mean_difference": -0.0425, "mean_absolute_difference_as_percent_of_the_mean_size": 0.8, "mean_absolute_difference_in_changes_between_members_as_percent_of_their_mean_size": 18.6}, "rev-vdW-DF2 against r²SCAN": {"on_each_member's_sign": {"agree": 4, "disagree": 0}, "on_each_pair's_order": {"agree": 5, "disagree": 0, "too_close_to_tell": 1}, "mean_difference": -0.138, "mean_absolute_difference_as_percent_of_the_mean_size": 2.5, "mean_absolute_difference_in_changes_between_members_as_percent_of_their_mean_size": 34.5}}}]}